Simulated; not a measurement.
{"formula": "C2H6N4NaO4P", "space_group": "C2/c", "property": "lattice thermal conductivity", "of": {"temperature_K": 600}, "method": {"name": "the phonons' Boltzmann equation by relaxation times, with three-phonon and isotope scattering, and wave-like tunnelling between branches, on forces from r²SCAN+rVV10", "program": "The DFT code and phono3py 4.13, with our own scripts for the force constants", "known_error": "In our tests near 300 K, some in PBEsol, crystals that were too anharmonic for this method or had imaginary modes came out at 0.3 to 4 times the measured value."}, "notes": ["The crystal is taken as perfectly ordered, and any mixing of its elements on one kind of site, as in a solid solution, would usually lower the conductivity, and greatly if their masses differ widely.", "Hydrogen's zero-point motion is large, and its effect on the force constants is left out. An element's sites are numbered in the order in which the structure lists them.", "Wavevectors q are in the reciprocal axes of the conventional cell.", "The remaining notes are on the crystal's structure and ground state.", "The gap in r²SCAN+rVV10 is typically 20 to 30% too narrow, by our tests."], "caution": "Some of these results are doubtful; see the notes after them.", "structure": {"cell": {"a": 8.87, "b": 11.625, "c": 6.766, "beta": 103.74}, "sites": [["Na", "4a", 0, 0, 0], ["C", "8f", 0.2068, 0.403, 0.1336], ["P", "4e", 0, 0.2545, 0.25], ["O", "8f", 0.0204, 0.1937, 0.4485], ["O", "8f", 0.1949, 0.0183, 0.816], ["N", "8f", 0.1457, 0.3758, 0.9388], ["N", "8f", 0.1562, 0.3427, 0.2796], ["H", "8f", 0.0852, 0.3012, 0.9098], ["H", "8f", 0.1931, 0.4138, 0.8329], ["H", "8f", 0.2187, 0.3598, 0.4227]], "relaxed_in": "r²SCAN+rVV10", "starting_structure": "a calculated one from the Materials Project"}, "values": {"conductivity_W_per_m_K": null}, "ground_state": {"method": "r²SCAN+rVV10", "program": "dft", "energy_above_hull_meV_per_atom": 38, "magnetic_order": "none"}, "notes_on_the_results": {"notes": ["The conductivity isn't settled, since the fitted force constants give imaginary phonons, among them one of 11i cm⁻¹ at q = (1/2, 1/2, 0) (in the Brillouin zone of C2/c), with 40% of its kinetic energy on O (24% on O1 and 17% on O2), 23% on N (12% on N1 and 11% on N2) and 15% on P, so the crystal may be unstable at 0 K in this method, though the error from the fit or the k-points can be as large in a soft mode.", "With the imaginary modes simply left out, phono3py gives 1.2 W/(m K) at 600 K, as a mean over directions, with principal values from 1.1 to 1.4. That is by relaxation times and tunnelling, and without four-phonon scattering. It may be far off, and counts as no value. In our test in DFT, five real crystals with modes of up to 110i cm⁻¹ came out at 0.3 to 1.9 times their measured conductivities.", "In its harmonic spectrum, by frozen waves, a mode at Γ or on the zone's boundary is too soft, beside the calculation's noise, to be sure of its frequency or that it's real."]}, "run_times": {"this_property": ["Drawing of randomly displaced supercells: 5 s on 4 vCPUs (AMD EPYC).", "r²SCAN+rVV10 single point, 74 runs: from 8 s (108 atoms, 4 k-points) to 26 s (180 atoms, 2×2×2 k-mesh) on 16 vCPUs (AMD EPYC), summing to 17 min.", "r²SCAN DFPT permittivity and Born charges with their ground state (36 atoms, 30 k-points, further k-points of its own for the field's response): 18 s on 16 vCPUs (AMD EPYC).", "phono3py, harmonic phonons, after a fit of force constants to given forces (36 atoms, 150 q-points): 8.2 min on 16 vCPUs (AMD EPYC).", "phono3py, phonon Boltzmann transport by relaxation times with three-phonon scattering, after a fit of force constants to given forces (36 atoms, 150 q-points): 15 min on 16 vCPUs (AMD EPYC).", "Together these used 11 vCPU-hours."]}}